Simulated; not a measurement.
{"formula": "Sc5CoAg2", "space_group": "Pbam", "property": "plasma frequency and Fermi velocity", "method": {"name": "r²SCAN", "program": "The DFT code and BoltzTraP2 26.3.1", "known_error": "In our tests on 28 metals, its plasma frequencies missed the measured ones by 13% in the median and were mostly too high, most of all in the magnets Fe and FeSn, at 1.7 and 2.6 times the measured."}, "notes": ["BoltzTraP2 interpolated the bands from 795 irreducible k-points. The sums over the Fermi surface are at 300 K, without spin–orbit coupling. The plasma frequency is Drude's, unscreened. All electrons are taken to have one mean free path λ, which isn't calculated. Correlations that make electrons heavier are left out.", "These are the figures of the magnetic order that is given, and can change much with that order.", "The remaining notes are on the crystal's structure and ground state.", "r²SCAN puts the magnetic metals Cr, Fe and Co too low in energy beside many of their compounds, so one that has been made can seem unstable, most of all where that element is among its competing phases.", "A non-collinear magnetic order, of which none was calculated, may be lower.", "r²SCAN can give a metal moments that are too large, or that the real one lacks, and can choose the wrong order."], "values": {"plasma_frequency_eV": 2.15, "rms_fermi_velocity_1e5_m_per_s": 2.11, "resistivity_times_mean_free_path_1e-16_ohm_m2": 24.4, "lowest_plasma_frequency_eV": 1.68, "highest_plasma_frequency_eV": 2.72, "resistivity_times_mean_free_path_along_best_axis_1e-16_ohm_m2": 16.1, "resistivity_times_mean_free_path_along_worst_axis_1e-16_ohm_m2": 36.9, "spin_polarisation_of_current_percent": -15}, "structure": {"cell": {"a": 6.131, "b": 11.121, "c": 4.697}, "sites": [["Sc", "2a", 0, 0, 0], ["Sc", "4g", 0.1346, 0.2883, 0], ["Sc", "4h", 0.1652, 0.5987, 0.5], ["Co", "2c", 0, 0.5, 0], ["Ag", "4h", 0.1159, 0.8583, 0.5]], "relaxed_in": "r²SCAN", "starting_structure": "a calculated one from the Alexandria database"}, "ground_state": {"method": "r²SCAN", "program": "dft", "energy_above_hull_meV_per_atom": 47, "magnetic_order": "ferrimagnetic", "kind_of_order_is_decided_in_this_method": false}, "notes_on_the_results": {"notes": ["The plasma frequency is 2.72 eV along c, 1.91 along b and 1.68 along a, with a root mean square of 2.15.", "The resistivity times λ is 16.1 × 10⁻¹⁶ Ω m² along c, 29.8 along b and 36.9 along a, with a harmonic mean of 24.4.", "The mean plasma frequency is 1.40 eV for the majority spin and 1.63 eV for the minority spin, which add in squares. In these sums the two spins have 0.47 and 0.33 states per eV and atom, with root-mean-square velocities of 1.80 and 2.49 × 10⁵ m/s. With one relaxation time, the current's spin polarisation is 15%, in favour of the minority spin."]}, "run_times": {"this_property": ["r²SCAN single point with band energies, 8 runs (16 atoms, 320 k-points, spin-polarised): from 79 s (bands at 54 k-points) to 3.5 min (bands at 320 k-points) on 16 vCPUs (Intel Xeon), summing to 18 min.", "BoltzTraP2, band interpolation and Boltzmann transport, 4 runs (16 atoms): from 4 s (19 bands, 54 irreducible k-points) to 10 s (20 bands, 795 irreducible k-points) on 4 vCPUs (AMD EPYC), summing to 23 s.", "Together these used 4.8 vCPU-hours."]}}